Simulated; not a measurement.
{"formula": "Y3Sc2Al3", "space_group": "Immm", "property": "relaxed structure and formation energy", "method": {"name": "r²SCAN", "program": "dft", "known_error": "On alloys and other crystals with few anions or none in our tests, it missed measured formation enthalpies by 0.05 eV per atom and volumes by 1.5% on average. Its competing phases and elements may have used any of our builds. Put on one zero, their energies agreed within 0.13 meV per atom in nine of ten, but about one magnetic run in fifty ended in another state."}, "notes": ["A learned potential took the relaxation's first steps, and DFT finished it. No distortion of lower symmetry was looked for, except any that an order of spins or orbitals brings, so the crystal may be unstable against one.", "The hull is built from a list of measured and predicted phases of these elements, in the same method. Most of those were relaxed by a learned potential and then loosely by DFT, which in a few left the potential's cell as it was.", "In our tests the cohesive energies of 22 transition metals missed by 0.4 eV per atom on average, and a compound carries its elements' errors in proportion.", "The states at the Fermi level are averaged over about 0.1 eV.", "A label such as Y1 counts that element's sites, in the structure's order.", "The formation energy is relative to hcp Y (ferromagnetic in r²SCAN, unlike the real metal; the moments lower that metal by about 40 meV per Y atom), hcp Sc (ferromagnetic in r²SCAN, unlike the real metal; the moments lower that metal by about 40 meV per Sc atom) and fcc Al.", "Our list of phases has no other structure of this formula, so none was compared."], "values": {"formation_energy_eV_per_atom": -0.352, "energy_above_hull_meV_per_atom": 39, "cohesive_energy_eV_per_atom": 4.25, "band_gap_eV": 0.0, "states_at_fermi_level_per_eV_per_atom": 0.65, "unenhanced_sommerfeld_coefficient_mJ_per_K2_per_mol_of_atoms": 1.53, "density_g_per_cm3": 3.81, "volume_Å3_per_atom": 23.87, "magnetic_order": "none", "dimensions_of_bonding": 3, "is_polar": false, "nearest_neighbours_Å": {"Sc–Al": 2.9, "Y–Al": 3.12}, "neighbours": {"Y1": "8 Al (4 at 3.12 and 4 at 3.17 Å) and 6 Y (2 at 3.56 and 4 at 3.63 Å)", "Y2": "6 Al (4 at 3.12 and 2 at 3.13 Å), 4 Sc at 3.47 Å and 4 Y (2 at 3.56 and 2 at 3.63 Å)", "Sc": "2 Al at 2.90 Å, 6 Sc (4 at 3.18 and 2 at 3.56 Å) and 4 Y at 3.47 Å", "Al1": "8 Y (4 at 3.12 and 4 at 3.13 Å)", "Al2": "2 Sc at 2.90 Å and 6 Y (4 at 3.12 and 2 at 3.17 Å)"}, "shortest_distances_of_other_pairs_Å": {"Al–Al": 3.56}, "lowest_mixture_of_other_formulas": [{"formula": "Y3Al2", "space_group": "I4/mcm", "share_of_atoms": 0.625, "formation_energy_eV_per_atom": -0.4, "structure_is_by_analogy": true}, {"formula": "Sc2Al", "space_group": "P6_3/mmc", "share_of_atoms": 0.375, "formation_energy_eV_per_atom": -0.376, "structure_is_from": "the Materials Project"}], "energy_above_that_mixture_meV_per_atom": 39}, "structure": {"cell": {"a": 3.564, "b": 5.122, "c": 20.924}, "sites": [["Y", "2a", 0, 0, 0], ["Y", "4j", 0.5, 0, 0.3772], ["Sc", "4i", 0, 0, 0.2349], ["Al", "2c", 0.5, 0.5, 0], ["Al", "4j", 0.5, 0, 0.1253]], "relaxed_in": "r²SCAN", "before_relaxation": {"source": "a calculated one from the Alexandria database", "space_group": "Immm", "cell": {"a": 3.561, "b": 5.118, "c": 20.92}, "sites": [["Y", "2a", 0, 0, 0], ["Y", "4j", 0.5, 0, 0.3767], ["Sc", "4i", 0, 0, 0.2349], ["Al", "2c", 0.5, 0.5, 0], ["Al", "4j", 0.5, 0, 0.125]]}}, "notes_on_the_results": {"notes": ["The relaxed crystal is itself among the listed phases, one from Alexandria.", "No lower state came from starting with parallel or opposed spins."]}, "run_times": {"relaxation_and_ground_state": ["The learned potential PET-MAD, first guess at the structure, which DFT may not use (8 atoms): 14 s on 4 vCPUs (Intel Xeon).", "r²SCAN single point, 16 runs (8 atoms): from 11 s (324 k-points, light settings) to 42 s (336 k-points, spin-polarised, light settings) on 4 vCPUs, summing to 5.6 min.", "r²SCAN single point, 4 runs (16 atoms, spin-polarised, light settings): from 18 s (168 k-points) to 24 s (196 k-points) on 16 vCPUs (AMD EPYC), summing to 80 s.", "r²SCAN relaxation (8 atoms, 192 k-points, 4 steps): 6 s on 16 vCPUs (AMD EPYC).", "r²SCAN single point with band energies (8 atoms, 336 k-points, bands at 229 k-points): 7 s on 16 vCPUs (AMD EPYC).", "Together these used 48 vCPU-minutes."]}}